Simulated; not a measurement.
{"formula": "EuNiAs2", "space_group": "Cmcm", "property": "plasma frequency and Fermi velocity", "method": {"name": "r²SCAN", "program": "The DFT code and BoltzTraP2 26.3.1", "known_error": "In our tests on 28 metals, its plasma frequencies missed the measured ones by 13% in the median and were mostly too high, most of all in the magnets Fe and FeSn, at 1.7 and 2.6 times the measured."}, "notes": ["BoltzTraP2 interpolated the bands from 2100 irreducible k-points. The sums over the Fermi surface are at 300 K, without spin–orbit coupling. The plasma frequency is Drude's, unscreened. All electrons are taken to have one mean free path λ, which isn't calculated. Correlations that make electrons heavier are left out.", "These are the figures of the magnetic order that is given, and can change much with that order.", "The remaining notes are on the crystal's structure and ground state.", "r²SCAN puts Eu's filled 4f levels too high, which narrows the gap of a compound of divalent Eu or closes it, and its volume can be 5% too small.", "r²SCAN can choose the wrong magnetic order in a metal."], "structure": {"cell": {"a": 4.298, "b": 15.995, "c": 4.458}, "sites": [["Eu", "4c", 0, 0.1065, 0.25], ["Ni", "4c", 0, 0.3132, 0.25], ["As", "4c", 0, 0.459, 0.25], ["As", "4c", 0, 0.748, 0.25]], "relaxed_in": "r²SCAN", "starting_structure": "a calculated one from the Alexandria database"}, "values": {"plasma_frequency_eV": 3.15, "rms_fermi_velocity_1e5_m_per_s": 3.97, "resistivity_times_mean_free_path_1e-16_ohm_m2": 21.7, "lowest_plasma_frequency_eV": 1.55, "highest_plasma_frequency_eV": 4.26, "resistivity_times_mean_free_path_along_best_axis_1e-16_ohm_m2": 12.9, "resistivity_times_mean_free_path_along_worst_axis_1e-16_ohm_m2": 76.1}, "ground_state": {"method": "r²SCAN", "program": "dft", "energy_above_hull_meV_per_atom": 0, "magnetic_order": "antiferromagnetic"}, "notes_on_the_results": {"notes": ["The plasma frequency is 4.26 eV along c, 3.02 along a and 1.55 along b, with a root mean square of 3.15. On their own k-mesh, these sums have 0.46 states per eV and atom at the Fermi level.", "The resistivity times λ is 12.9 × 10⁻¹⁶ Ω m² along c, 21.3 along a and 76.1 along b, with a harmonic mean of 21.7."]}, "run_times": {"this_property": ["r²SCAN single point with band energies, 16 runs (16 atoms, 288 k-points, spin-polarised): from 32 s (bands at 132 k-points) to 6.0 min (bands at 320 k-points) on 16 vCPUs, summing to 34 min.", "BoltzTraP2, band interpolation and Boltzmann transport, 5 runs (16 atoms, 38 bands): from 8 s (66 irreducible k-points) to 46 s (2,100 irreducible k-points) on 4 vCPUs (AMD EPYC), summing to 95 s.", "Together these used 9.1 vCPU-hours."]}}